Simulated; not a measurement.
{"formula": "MgInAlS4", "space_group": "Imma", "property": "electric field gradients and quadrupole couplings", "method": {"name": "r²SCAN", "program": "dft", "known_error": "In our tests on 74 crystals, 83 quadrupole couplings of various elements lay typically 10% from the measured ones, and within 25% four times in five, though small ones can be far off."}, "notes": ["The gradients are for atoms at rest. Vzz is the tensor's principal value of largest size. A coupling is the size of eQVzz/h, for the isotope's tabulated quadrupole moment Q (Stone, IAEA, INDC(NDS)-0833, 2021). A site's number counts its element's sites in the structure's order.", "Spin–orbit coupling is left out, which can move the gradients at and beside In. In our tests it moved some heavy elements' by next to nothing, and Bi's in Bi₂Se₃ by over half.", "The remaining notes are on the crystal's structure and ground state.", "The gap in r²SCAN is typically 20 to 30% too narrow, by our tests."], "caution": "Some of these results are doubtful; see the notes after them.", "values": {"sites": {"Mg": {"Vzz_1e21_V_per_m2": 0.41, "asymmetry": 0.24, "isotope": "25Mg", "quadrupole_coupling_size_MHz": 1.96, "highest_NQR_line_MHz": 0.58}, "In": {"Vzz_1e21_V_per_m2": -2.43, "asymmetry": 0.8, "isotope": "115In", "quadrupole_coupling_size_MHz": 45.4, "highest_NQR_line_MHz": 7.16}, "Al": {"Vzz_1e21_V_per_m2": -0.83, "asymmetry": 0.87, "Vzz_axis": "along b", "isotope": "27Al", "quadrupole_coupling_size_MHz": 2.95, "highest_NQR_line_MHz": 0.795}, "S1": {"Vzz_1e21_V_per_m2": 8.56, "asymmetry": 0.73, "isotope": "33S", "quadrupole_coupling_size_MHz": 14.4, "highest_NQR_line_MHz": 7.79}, "S2": {"Vzz_1e21_V_per_m2": 7.25, "asymmetry": 0.84, "isotope": "33S", "quadrupole_coupling_size_MHz": 12.2, "highest_NQR_line_MHz": 6.77}}}, "structure": {"cell": {"a": 7.347, "b": 7.442, "c": 10.423}, "sites": [["Mg", "4c", 0.25, 0.25, 0.25], ["In", "4a", 0, 0, 0], ["Al", "4e", 0, 0.25, 0.6333], ["S", "8h", 0, 0.0076, 0.2493], ["S", "8i", 0.249, 0.25, 0.4969]], "relaxed_in": "r²SCAN", "starting_structure": "a calculated one from the Alexandria database"}, "ground_state": {"method": "r²SCAN", "program": "dft", "energy_above_hull_meV_per_atom": 34, "magnetic_order": "none"}, "notes_on_the_results": {"notes": ["By Löwdin's projections, Al's p orbital along the axis of Vzz holds 0.52 electrons, and the two across it 0.50 each on average. These counts move charge from anions to cations, so they compare only between sites with like neighbours, and to about 0.03 electron. In our tests an imbalance of under 0.2 electron followed the gradient poorly.", "Where the asymmetry is near 1, Vzz's sign and axis say little."]}, "run_times": {"this_property": ["r²SCAN single point with electric field gradients (14 atoms, 5×5×5 k-mesh): 12 s on 4 vCPUs (AMD EPYC).", "r²SCAN single point (14 atoms, 5×5×5 k-mesh): 16 s on 4 vCPUs (AMD EPYC).", "Together these used 1.9 vCPU-minutes."]}}